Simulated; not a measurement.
{"formula": "Mn2AuGa", "space_group": "P4/mmm", "property": "plasma frequency and Fermi velocity", "method": {"name": "r²SCAN", "program": "The DFT code and BoltzTraP2 26.3.1", "known_error": "In our tests on 28 metals, its plasma frequencies missed the measured ones by 13% in the median and were mostly too high, most of all in the magnets Fe and FeSn, at 1.7 and 2.6 times the measured."}, "notes": ["BoltzTraP2 interpolated the bands from 565 irreducible k-points. The sums over the Fermi surface are at 300 K, without spin–orbit coupling. The plasma frequency is Drude's, unscreened. All electrons are taken to have one mean free path λ, which isn't calculated. Correlations that make electrons heavier are left out.", "These are the figures of the magnetic order that is given, and can change much with that order.", "The remaining notes are on the crystal's structure and ground state.", "r²SCAN can give a metal moments that are too large, or that the real one lacks, and can choose the wrong order.", "r²SCAN's large moments on Mn made several metals' volumes over 5% too large in our tests."], "structure": {"cell": {"a": 4.081, "c": 3.719}, "sites": [["Mn", "2e", 0, 0.5, 0.5], ["Au", "1a", 0, 0, 0], ["Ga", "1c", 0.5, 0.5, 0]], "relaxed_in": "r²SCAN", "starting_structure": "a calculated one from the Alexandria database"}, "values": {"plasma_frequency_eV": 3.71, "rms_fermi_velocity_1e5_m_per_s": 4.73, "resistivity_times_mean_free_path_1e-16_ohm_m2": 18.2, "lowest_plasma_frequency_eV": 3.57, "highest_plasma_frequency_eV": 3.97, "resistivity_times_mean_free_path_along_best_axis_1e-16_ohm_m2": 14.9, "resistivity_times_mean_free_path_along_worst_axis_1e-16_ohm_m2": 20.4}, "ground_state": {"method": "r²SCAN", "program": "dft", "energy_above_hull_meV_per_atom": 25, "magnetic_order": "antiferromagnetic"}, "notes_on_the_results": {"notes": ["The plasma frequency is 3.57 eV in the ab plane and 3.97 along c, with a root mean square of 3.71. On their own k-mesh, these sums have 0.36 states per eV and atom at the Fermi level.", "The resistivity times λ is 20.4 × 10⁻¹⁶ Ω m² in the ab plane and 14.9 along c, with a harmonic mean of 18.2."]}, "run_times": {"this_property": ["r²SCAN single point with band energies, 8 runs (16 atoms, 350 k-points, spin-polarised): from 14 s (bands at 45 k-points) to 77 s (bands at 225 k-points) on 16 vCPUs, summing to 5.9 min.", "BoltzTraP2, band interpolation and Boltzmann transport, 4 runs (16 atoms): from 4 s (14 bands, 45 irreducible k-points) to 8 s (16 bands, 565 irreducible k-points) on 4 vCPUs (AMD EPYC), summing to 23 s.", "Together these used 96 vCPU-minutes."]}}